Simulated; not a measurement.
{"formula": "MgBr2·2H2O", "space_group": "C2/m", "property": "phonon spectrum", "method": {"name": "harmonic phonons by finite displacements in r²SCAN+rVV10", "program": "The DFT code for the forces and phonopy 4.13 for the interpolation, with our own scripts for the force constants and sums", "known_error": "In our tests of r²SCAN on insulators without moments, the highest optical frequency at Γ, without any longitudinal shift, was typically 1.3% from the measured one (91 crystals) and the entropy at 298 K 1.2% (62), with nine in ten within about 6 and 4%, but one soft polar mode was 30% too low."}, "notes": ["The force constants are from frozen waves at 9 distinct wavevectors, on a superlattice that is at least 13 Å across.", "The LO–TO splitting is from Born charges and ε∞ found by perturbation theory with r²SCAN.", "The optical frequencies at Γ are without the shift of the longitudinal modes.", "The sums over the modes are given whether or not the crystal survives to each temperature, and leave out anharmonicity and thermal expansion.", "An instability between the calculated wavevectors could be missed, as could a weak one to a uniform strain.", "The Debye temperature is that of a Debye spectrum with the same mean frequency, and can lie far from the usual one, which rests on the sound waves.", "Wavevectors q are in the reciprocal axes of the conventional cell.", "The remaining notes are on the crystal's structure and ground state.", "The gap in r²SCAN+rVV10 is typically 20 to 30% too narrow, by our tests."], "caution": "Some of these results are doubtful; see the notes after them.", "values": {"has_imaginary_modes": false, "highest_frequency_cm-1": 3645, "optical_frequencies_at_gamma_cm-1": [32, 87, 131, 133, 143, 164, 167, 182, 198, 236, 361, 371, 401, 431, 499, 518, 588, 616, 1614, 1634, 3526, 3529, 3565, 3588], "highest_longitudinal_frequency_at_gamma_cm-1": 3645, "frequencies_at_zone_boundary_cm-1": {"q = (1/2, 1/2, 0)": [31, 37, 64, 83, 89, 125, 138, 141, 149, 176, 186, 188, 271, 361, 364, 409, 469, 477, 515, 585, 617, 1622, 1633, 3533, 3539, 3565, 3616], "q = (1, 0, 0)": [33, 75, 76, 86, 100, 136, 136, 140, 143, 167, 167, 185, 252, 337, 356, 438, 439, 487, 513, 563, 609, 1621, 1646, 3534, 3565, 3569, 3596], "q = (1, 0, 1/2)": [35, 65, 72, 74, 94, 128, 140, 145, 148, 172, 182, 203, 251, 331, 361, 430, 432, 504, 517, 593, 623, 1614, 1632, 3528, 3544, 3566, 3590], "q = (1/2, 1/2, 1/2)": [58, 70, 73, 99, 100, 125, 139, 140, 151, 173, 183, 188, 257, 359, 361, 371, 479, 494, 517, 591, 600, 1618, 1628, 3529, 3545, 3565, 3588], "q = (0, 0, 1/2)": [67, 78, 82, 90, 112, 134, 140, 141, 145, 163, 173, 189, 266, 335, 361, 430, 455, 499, 508, 575, 602, 1619, 1628, 3528, 3542, 3565, 3599]}, "dispersion_cm-1": {"(ζ, 0, 0)": {"ζ = 0": [0, 0, 0, 32, 87, 131, 133, 143, 164, 179, 182, 198, 286, 371, 401, 415, 431, 499, 518, 588, 628, 1614, 1634, 3526, 3529, 3565, 3627], "ζ = 1/2*": [35, 45, 64, 70, 84, 123, 135, 142, 153, 173, 179, 188, 275, 362, 365, 417, 466, 477, 512, 583, 619, 1616, 1637, 3528, 3541, 3568, 3618], "ζ = 1": [33, 75, 76, 86, 100, 136, 136, 140, 143, 167, 167, 185, 252, 337, 356, 438, 439, 487, 513, 563, 609, 1621, 1646, 3534, 3565, 3569, 3596]}, "(0, ζ, 0)": {"ζ = 0": [0, 0, 0, 32, 87, 131, 133, 143, 167, 182, 192, 198, 236, 361, 371, 401, 434, 499, 527, 588, 616, 1634, 1636, 3529, 3565, 3570, 3588], "ζ = 1/2*": [22, 49, 59, 69, 89, 133, 134, 143, 171, 171, 181, 192, 245, 345, 364, 423, 438, 494, 521, 580, 610, 1626, 1642, 3532, 3560, 3569, 3595], "ζ = 1": [33, 75, 76, 86, 100, 136, 136, 140, 143, 167, 167, 185, 252, 337, 356, 438, 439, 487, 513, 563, 609, 1621, 1646, 3534, 3565, 3569, 3596]}, "(0, 0, ζ)": {"ζ = 0": [0, 0, 0, 32, 87, 131, 133, 144, 164, 181, 182, 230, 253, 371, 401, 406, 431, 499, 518, 588, 639, 1614, 1634, 3526, 3529, 3565, 3617], "ζ = 1/4*": [41, 47, 57, 82, 102, 130, 132, 146, 152, 172, 178, 206, 260, 355, 365, 410, 478, 481, 513, 586, 616, 1615, 1631, 3526, 3535, 3568, 3606], "ζ = 1/2": [67, 78, 82, 90, 112, 134, 140, 141, 145, 163, 173, 189, 266, 335, 361, 430, 455, 499, 508, 575, 602, 1619, 1628, 3528, 3542, 3565, 3599]}}, "density_of_states": {"bin_width_cm-1": 200, "percent_of_modes": [43, 14, 17, 3, 0, 0, 0, 0, 7, 0, 0, 0, 0, 0, 0, 0, 0, 13, 1]}, "mean_frequency_cm-1": 851, "mean_frequency_by_element_cm-1": {"Mg": 254, "O": 388, "H": 1609, "Br": 99}, "debye_temperature_of_the_mean_frequency_K": 1633, "widest_gap_cm-1": 1880, "branch_groups": [{"branches": 13, "range_cm-1": [0, 289], "kinetic_energy_percent": {"Br": 46, "O": 31, "Mg": 19}}, {"branches": 6, "range_cm-1": [331, 527], "kinetic_energy_percent": {"H": 67, "O": 23}}, {"branches": 2, "range_cm-1": [563, 641], "kinetic_energy_percent": {"H": 88}}, {"branches": 2, "range_cm-1": [1614, 1646], "kinetic_energy_percent": {"H": 92}}, {"branches": 3, "range_cm-1": [3526, 3570], "kinetic_energy_percent": {"H": 95}}, {"branches": 1, "range_cm-1": [3588, 3645], "kinetic_energy_percent": {"H": 92}}], "zero_point_energy_meV_per_atom": 158.3, "vibrational_free_energy_meV_per_atom": {"50 K": 158, "100 K": 155, "200 K": 143, "298 K": 123, "600 K": 33, "1000 K": -133}, "vibrational_entropy_J_per_K_mol_atoms": {"50 K": 2.9, "100 K": 7.7, "200 K": 15.9, "298 K": 22.0, "600 K": 34.6, "1000 K": 44.8}, "isochoric_heat_capacity_J_per_K_mol_atoms": {"50 K": 4.9, "100 K": 9.4, "200 K": 14.1, "298 K": 16.5, "600 K": 19.2, "1000 K": 20.8}, "isochoric_specific_heat_at_298_K_J_per_g_K": 0.673, "mean_on_site_force_constant_N_per_m": {"Mg": 121, "O": 584, "H": 268, "Br": 57}, "rms_displacement_along_one_axis_at_298_K_Å": null, "rms_displacement_along_one_axis_at_0_K_Å": null, "rms_displacement_by_axis_at_298_K_Å": null}, "structure": {"cell": {"a": 7.631, "b": 8.664, "c": 3.847, "beta": 98.45}, "sites": [["Mg", "2a", 0, 0, 0], ["O", "4g", 0, 0.2323, 0], ["H", "8j", 0.0793, 0.2993, 0.154], ["Br", "4i", 0.2496, 0, 0.556]], "relaxed_in": "r²SCAN+rVV10", "starting_structure": "a calculated one, made by putting other elements into a structure from the Materials Project or the Crystallography Open Database and relaxing it with the learned potential PET-OMat"}, "ground_state": {"method": "r²SCAN+rVV10", "program": "dft", "energy_above_hull_meV_per_atom": 0, "magnetic_order": "none"}, "notes_on_the_results": {"notes": ["No mode is imaginary at the wavevectors that were calculated. Between them the interpolation dips to 3i cm⁻¹ in a few modes, which is probably its own error.", "The zone's boundary is listed only where a wave doubles the cell. The softest mode there has 75% of its kinetic energy on Br, 12% on Mg and 11% on O.", "The displacements are unsettled and may be far off, and the sums at 50 to 200 K are less sure than the rest, since they rest on the longest waves, which the interpolation makes too soft.", "The dispersion's lines are in the reciprocal axes of the conventional cell, and run from Γ up to the wave that doubles the primitive cell. A point with * is interpolated, which is least sure for the lowest branches, and can make a real mode imaginary. At ζ = 0 the longitudinal modes have their shift for that direction. Here the interpolation may well make the lowest modes too soft."]}, "run_times": {"this_property": ["r²SCAN+rVV10 single point, 19 runs (9 atoms, 128 k-points): 10 to 20 s each on 4 vCPUs (Intel Xeon), summing to 5.1 min.", "r²SCAN+rVV10 single point, 87 runs: from 4 s (18 atoms, 64 k-points) to 22 s (36 atoms, 32 k-points) on 16 vCPUs, summing to 16 min.", "r²SCAN DFPT permittivity and Born charges with their ground state (9 atoms, 72 k-points, further k-points of its own for the field's response): 8 s on 16 vCPUs (Intel Xeon).", "phonopy, phonon spectrum and thermal properties from given force constants (9 atoms): 3 s on 4 vCPUs (AMD EPYC).", "phonopy, phonon density of states from given force constants (9 atoms): 2 s on 4 vCPUs (AMD EPYC).", "phonopy, phonon dispersion from given force constants (9 atoms): 1 s on 4 vCPUs (AMD EPYC).", "Together these used 4.6 vCPU-hours."]}}